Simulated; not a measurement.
{"series": "Permittivity and gap: perovskite ATaO₃, as a (111) film at +2% biaxial strain", "what_changes": "A", "about": "These values are gathered from the members' own records, and the series may have further members that aren't given here. A pair of members is compared in the methods that have both. The methods disagree on it if two put it in opposite orders, each by more than any stated margin, and it's otherwise too close to tell if one is within that margin. Signs are counted likewise. A percentage is null where the mean size is within the margin. Agreement between methods doesn't show that they're right.", "quantities": [{"quantity": "1000 over the static permittivity normal to the film", "methods_and_checks": ["DFT in VASP at 0 K, in small ordered cells, from structures that the learned potential PET-MAD proposed. Each functional has its own relaxations. A ferroelectric cell's permittivity is that of one frozen domain. So a dopant or strain that makes it more polar can lower it here, and yet raise it at room temperature, by bringing the Curie point nearer. No such permittivity has a check against measurements. Of the checks against measurements that bear on such cells, r²SCAN+rVV10 passed 2 and missed 3, as the members' records say. "]}, {"quantity": "1000 over the mean static permittivity", "methods_and_checks": ["DFT in VASP at 0 K, in small ordered cells, from structures that the learned potential PET-MAD proposed. Each functional has its own relaxations. A ferroelectric cell's permittivity is that of one frozen domain. So a dopant or strain that makes it more polar can lower it here, and yet raise it at room temperature, by bringing the Curie point nearer. No such permittivity has a check against measurements. Of the checks against measurements that bear on such cells, r²SCAN+rVV10 passed 2 and missed 3, as the members' records say. "]}, {"quantity": "the permittivity between fields of ±1 MV/cm normal to the film", "methods_and_checks": ["DFT in VASP at 0 K, in small ordered cells, from structures that the learned potential PET-MAD proposed. Each functional has its own relaxations. Of the checks against measurements that bear on such cells, r²SCAN+rVV10 passed none and missed 1, as the members' records say."]}, {"quantity": "the gap, in eV", "methods_and_checks": ["DFT in VASP at 0 K, in small ordered cells, from structures that the learned potential PET-MAD proposed. Each functional has its own relaxations, but for the hybrids and any G₀W₀, which are on the r²SCAN+rVV10 structures. Of the checks against measurements that bear on such cells, HSE06 passed 1 and missed none, as the members' records say."], "agreement": {"margin": 0.02, "all methods": {"on_each_pair's_order": {"agree": 1, "disagree": 0}}, "PBEsol against r²SCAN+rVV10": {"on_each_pair's_order": {"agree": 1, "disagree": 0}, "mean_difference": -0.54, "mean_absolute_difference_as_percent_of_the_mean_size": 18.9}, "HSE06 against r²SCAN+rVV10": {"on_each_pair's_order": {"agree": 1, "disagree": 0}, "mean_difference": 0.975, "mean_absolute_difference_as_percent_of_the_mean_size": 34.2}, "dielectric-dependent hybrid against r²SCAN+rVV10": {"on_each_pair's_order": {"agree": 1, "disagree": 0}, "mean_difference": 1.18, "mean_absolute_difference_as_percent_of_the_mean_size": 41.3}}}]}